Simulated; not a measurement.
{"material": "amorphous In₅₅Ga₄₅ oxide", "family": "amorphous oxide semiconductors", "design": {"base": "Ga", "second": "In", "second_percent": 55, "third": null, "third_percent": 0, "fourth": null, "fourth_percent": 0}, "nominal_atomic_percent": {"Ga": 18.0, "In": 22.0, "O": 60.0}, "method": "One cell of this glass, which learned potentials quenched from the melt and DFT then relaxed. One cell's values scatter about the glass's. Springs kept the hot anions from pairing. So fast a quench leaves more disorder than a real glass has, and the composition may really crystallise or unmix. VASP then calculated the cells in r²SCAN+rVV10 at one k-point, without spin. A cell counts as relaxed if no force is over 0.15 eV/Å. A learned potential proposes how the ions follow a strain or a field, and directions in which it slides are pinned. That can leave one cell's modulus a fifth too high. The moduli are Voigt's averages, an upper bound. Neighbours are counted within 1.32 times the cation's usual distance to its three nearest anions, and their means are over the cations. The mean bond length averages each kind of bond's median. The formation energy is from the elements' crystals and molecules, whose runs had their own cutoff and k-meshes, with no correction. The electrons' responses are plain r²SCAN's. The spectrum is of independent electrons on a finer mesh, with the empty bands raised by HSE06's shift. Tauc's line is fitted where α is 30,000 to 200,000 per cm, and no gap is given where it ends well below the cells' lowest transitions. The index is at 633 nm, from ε∞ in a finite field, with that spectrum's dispersion.", "check_against_measurements": {"summary": "Against measurements on dense films and bulk glasses of oxides and oxynitrides, this method's mean error, and its root-mean-square error in a change, were: density 1% low and 5% (45 cases); Young's modulus 18% low and 21% (29 cases); index 1% high and 3% (34 cases); dielectric constant κ 3% low and 37% (76 cases); Tauc gap 13% low and 23% (31 cases, and 1 with no value). Over amorphous materials of all sorts, they were 1% high and 2% for 50 bond lengths, and 1% high and 13% for 53 coordination numbers. No formation energy or thermal conductivity was compared.", "properties": {"density": {"bar": "met", "least_change_taken_as_resolved": "12%"}, "Young's modulus": {"bar": "missed, with an error in a change of 21% (23% among films), against a bar of 11% and 64% for predicting no change", "least_change_taken_as_resolved": "26%"}, "refractive index": {"bar": "missed, with an error in a change of 4.1% among films, against a bar of 3.5% and 19% for predicting no change", "least_change_taken_as_resolved": "7%"}, "dielectric constant κ": {"bar": "missed, with an error in a change of 37% (45% among films), against a bar of 15% and 90% for predicting no change", "least_change_taken_as_resolved": "57%"}, "mean bond length": {"bar": "missed, with an error in a change of 2.7% among films, against a bar of 2% and 22% for predicting no change", "least_change_taken_as_resolved": "4%"}, "mean coordination number": {"bar": "missed, with an error in a change of 13% (15% among films), against a bar of 10% and 69% for predicting no change", "least_change_taken_as_resolved": "17%"}}}, "atoms_in_the_cell": {"Ga": 18, "In": 22, "O": 60}, "density_g_per_cm3": 6.306, "youngs_modulus_gpa": 129.67, "mean_coordination": 5.175, "mean_bond_length_angstrom": 2.053, "formation_energy_ev_per_atom": -1.887, "bulk_modulus_gpa": 116.576, "shear_modulus_gpa": 49.319, "failures": [], "structure_from_the_learned_potential": {"cubic_cell_side_angstrom": 10.795, "positions_angstrom": {"Ga": [[0.499, 7.396, 7.498], [9.237, 6.528, 2.747], [1.982, 9.566, 2.941], [6.629, 4.156, 8.091], [10.321, 0.428, 1.075], [8.14, 9.528, 0.069], [3.845, 4.065, 8.715], [9.523, 8.744, 5.336], [8.504, 5.892, 6.47], [6.026, 5.776, 3.406], [5.87, 7.448, 0.508], [9.212, 0.342, 3.607], [3.18, 3.129, 0.978], [4.757, 2.232, 6.222], [1.057, 2.478, 9.921], [3.03, 1.154, 8.389], [1.159, 6.536, 4.401], [8.916, 3.015, 10.404]], "In": [[6.005, 4.008, 0.809], [3.982, 1.082, 3.107], [3.405, 10.009, 10.635], [8.057, 3.724, 4.238], [0.457, 3.431, 2.671], [6.637, 0.048, 5.294], [0.901, 5.285, 10.136], [3.346, 7.447, 8.803], [8.677, 1.906, 6.922], [5.238, 6.519, 6.066], [0.384, 8.26, 0.251], [7.035, 8.745, 7.761], [3.571, 9.41, 6.062], [1.04, 0.803, 5.521], [0.443, 4.107, 6.592], [6.717, 0.948, 1.447], [6.288, 1.31, 8.865], [6.4, 8.727, 3.21], [2.949, 4.049, 4.407], [0.374, 10.315, 8.482], [3.133, 6.428, 2.077], [8.604, 6.34, 10.016]], "O": [[6.703, 5.88, 0.102], [4.397, 5.684, 4.338], [7.791, 5.569, 8.157], [8.161, 1.573, 4.708], [6.528, 4.12, 2.896], [10.267, 7.355, 4.168], [9.935, 9.883, 10.313], [7.694, 8.209, 9.598], [0.697, 9.855, 1.659], [1.254, 3.621, 0.669], [8.639, 10.699, 1.804], [8.095, 9.648, 4.353], [5.119, 7.09, 2.234], [10.359, 6.068, 6.631], [5.921, 0.141, 3.249], [6.415, 2.575, 6.952], [3.404, 2.689, 7.384], [4.058, 4.731, 1.183], [9.443, 7.31, 1.084], [5.298, 8.572, 5.012], [1.676, 0.739, 9.643], [4.464, 2.646, 4.517], [9.587, 4.708, 3.141], [2.744, 5.506, 9.043], [4.457, 0.268, 9.132], [3.429, 10.167, 1.864], [4.848, 2.017, 1.302], [7.401, 10.792, 7.336], [3.035, 2.791, 9.905], [9.135, 3.819, 6.097], [5.014, 5.0, 7.502], [1.89, 5.395, 5.693], [8.051, 2.707, 8.79], [2.516, 2.561, 2.647], [1.649, 5.207, 3.105], [10.45, 8.962, 7.025], [2.246, 7.837, 3.548], [5.025, 8.072, 7.538], [2.288, 7.818, 6.984], [1.124, 2.829, 5.014], [7.654, 2.729, 0.89], [5.571, 3.401, 9.48], [7.509, 6.91, 3.254], [7.021, 5.357, 5.4], [10.24, 1.754, 10.574], [2.613, 10.607, 4.37], [4.828, 0.376, 6.195], [10.702, 6.985, 9.244], [8.132, 7.769, 6.298], [2.228, 10.778, 7.118], [4.412, 8.127, 10.44], [1.891, 8.951, 9.568], [10.544, 10.245, 4.569], [10.381, 1.548, 2.669], [10.541, 1.132, 7.213], [0.593, 3.699, 8.613], [6.756, 8.925, 1.183], [1.702, 6.745, 0.658], [9.636, 4.669, 10.613], [7.116, 0.203, 10.347]]}}, "structure_relaxed_by_dft": {"cubic_cell_side_angstrom": 10.768, "positions_angstrom": {"Ga": [[0.493, 7.393, 7.483], [9.222, 6.529, 2.723], [1.95, 9.527, 2.975], [6.618, 4.16, 8.066], [10.301, 0.416, 1.049], [8.138, 9.471, 0.097], [3.831, 4.083, 8.672], [9.503, 8.714, 5.314], [8.492, 5.87, 6.428], [6.023, 5.753, 3.407], [5.841, 7.432, 0.491], [9.214, 0.324, 3.585], [3.161, 3.094, 0.965], [4.755, 2.217, 6.198], [1.032, 2.459, 9.892], [3.033, 1.19, 8.404], [1.166, 6.512, 4.454], [8.88, 3.017, 10.394]], "In": [[5.973, 3.987, 0.808], [3.966, 1.055, 3.088], [3.384, 9.986, 10.621], [8.038, 3.7, 4.211], [0.455, 3.424, 2.675], [6.648, 0.071, 5.278], [0.892, 5.267, 10.125], [3.337, 7.436, 8.752], [8.669, 1.919, 6.91], [5.215, 6.528, 6.038], [0.393, 8.239, 0.241], [7.019, 8.741, 7.746], [3.565, 9.397, 6.052], [1.05, 0.811, 5.515], [0.458, 4.098, 6.58], [6.69, 0.907, 1.428], [6.286, 1.303, 8.842], [6.369, 8.704, 3.206], [2.953, 4.021, 4.401], [0.386, 10.298, 8.461], [3.123, 6.406, 2.101], [8.575, 6.325, 9.988]], "O": [[6.677, 5.853, 0.096], [4.379, 5.655, 4.324], [7.802, 5.556, 8.13], [8.175, 1.568, 4.694], [6.504, 4.089, 2.881], [10.253, 7.342, 4.144], [9.922, 9.849, 10.265], [7.635, 8.173, 9.587], [0.698, 9.82, 1.658], [1.243, 3.59, 0.667], [8.623, 10.642, 1.789], [8.086, 9.623, 4.339], [5.106, 7.061, 2.227], [10.361, 6.073, 6.555], [5.91, 0.146, 3.251], [6.416, 2.596, 6.903], [3.386, 2.71, 7.331], [4.024, 4.708, 1.172], [9.381, 7.357, 1.063], [5.273, 8.542, 4.994], [1.683, 0.712, 9.679], [4.462, 2.616, 4.485], [9.551, 4.7, 3.112], [2.712, 5.507, 9.021], [4.457, 0.274, 9.128], [3.411, 10.106, 1.881], [4.812, 1.97, 1.261], [7.415, 0.014, 7.315], [3.017, 2.782, 9.841], [9.119, 3.83, 6.071], [5.008, 5.043, 7.496], [1.945, 5.358, 5.727], [8.029, 2.724, 8.766], [2.501, 2.53, 2.643], [1.636, 5.188, 3.132], [10.401, 8.959, 7.017], [2.253, 7.81, 3.59], [5.0, 8.091, 7.519], [2.27, 7.809, 6.924], [1.1, 2.826, 4.986], [7.618, 2.7, 0.903], [5.544, 3.393, 9.445], [7.498, 6.906, 3.244], [6.989, 5.344, 5.365], [10.184, 1.731, 10.513], [2.62, 10.586, 4.383], [4.842, 0.363, 6.201], [10.656, 6.955, 9.216], [8.104, 7.748, 6.284], [2.233, 0.008, 7.126], [4.367, 8.099, 10.418], [1.883, 8.909, 9.523], [10.564, 10.202, 4.541], [10.356, 1.543, 2.637], [10.532, 1.152, 7.201], [0.565, 3.694, 8.596], [6.692, 8.935, 1.182], [1.662, 6.708, 0.703], [9.606, 4.671, 10.638], [7.14, 0.194, 10.3]]}}, "run_times": ["melt and quench on the learned potential PET-MAD-S 1.6 (with VASP's single points, to correct its pressure), 6 runs (100 atoms): 3,765 to 7,718 s each on 16 vCPUs (AMD EPYC).", "r²SCAN+rVV10 relaxation in VASP, 6 runs (100 atoms): 1,489 to 5,763 s each on 16 vCPUs (AMD EPYC, Intel Xeon).", "r²SCAN response to a field in VASP, 4 runs (100 atoms): 1,702 to 3,886 s each on 16 vCPUs (AMD EPYC, Intel Xeon).", "r²SCAN+rVV10 force constants in VASP, 4 runs (100 atoms): 1,599 to 2,076 s each on 16 vCPUs (AMD EPYC).", "r²SCAN+rVV10 elastic constants in VASP, 6 runs (100 atoms): 3,255 to 4,958 s each on 16 vCPUs (AMD EPYC).", "HSE06 levels in VASP, 4 runs (100 atoms): 258 to 437 s each on 16 vCPUs (AMD EPYC).", "r²SCAN optical spectrum in VASP, 4 runs (100 atoms): 1,344 to 2,094 s each on 16 vCPUs (AMD EPYC, Intel Xeon)."]}